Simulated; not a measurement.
{"formula": "La2HfO5", "space_group": "C2/c", "property": "Bader charges", "method": {"name": "r²SCAN, with Bader's analysis of the density", "program": "our DFT code", "known_error": "In our tests on over 100 crystals, our DFT code's and VASP's mean charges of an element differed by 0.01 e in the median, and by about 0.3 e at most, in perchlorates, where our DFT code's match a calculation with all the electrons."}, "notes": ["A Bader charge is not an oxidation state: in a salt it's usually smaller, and in an alloy it also counts how the atoms share the space.", "Our own script averages the atoms' charges, and gives any maximum of the density on a bond between two like atoms of a non-metal or metalloid to those atoms.", "The values leave out spin–orbit coupling.", "The remaining notes are on the crystal's structure and ground state.", "The gap in r²SCAN is typically 20 to 30% too narrow, by our tests."], "caution": "The crystal's structure or ground state is in some doubt; see the notes after the results.", "values": {"mean_charges_e": {"La": 2.13, "Hf": 2.7, "O": -1.39}, "mean_basin_volumes_Å3": {"La": 19.1, "Hf": 10.2, "O": 14.7}}, "structure": {"cell": {"a": 11.718, "b": 5.624, "c": 7.889, "beta": 110.5}, "sites": [["La", "8f", 0.1712, 0.4739, 0.3325], ["Hf", "4a", 0, 0, 0], ["O", "4e", 0, 0.1319, 0.25], ["O", "8f", 0.1367, 0.2475, 0.0347], ["O", "8f", 0.1473, 0.2409, 0.6031]], "relaxed_in": "r²SCAN", "starting_structure": "a calculated one from the Alexandria database"}, "ground_state": {"method": "r²SCAN", "program": "our DFT code", "energy_above_hull_meV_per_atom": 49, "magnetic_order": "none"}, "notes_on_the_results": {"notes": ["The remaining notes are on the crystal's structure and ground state.", "Another structure of this formula, one from the Materials Project in space group Pnma, lies 22 meV per atom below the crystal."]}, "run_times": {"this_property": ["Our DFT code, r²SCAN single point with Bader charges (16 atoms, 200 k-points): 13 s on 16 vCPUs (AMD EPYC)."]}}